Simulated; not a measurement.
{"formula": "CoSb2O4", "space_group": "P4_2/m", "property": "infrared spectrum", "method": {"name": "r²SCAN+U (U = 2.3 eV on Co), from the harmonic vibrations at Γ and the Born charges, with those charges from Berry phases, and with the electronic permittivity in PBEsol+U (U = 3.32 eV on Co)", "program": "dft", "known_error": "In our tests of r²SCAN on 200 measured infrared and Raman lines of 41 crystals, half of the frequencies were within 1.6% and nine in ten within 7%, soft ones worst, but no intensity was compared with a measurement; none of those tests was on a magnet."}, "notes": ["By symmetry, the optical modes are 12Ag + 12Bg + 9Eg, seen in Raman spectra alone; 7Au + 12Eu, seen in infrared spectra alone; and 8Bu, seen in neither.", "Only a few kinds of bond are examined in naming a mode's motion, so it may also stretch others.", "The lines are at their harmonic, transverse frequencies. Stability away from Γ wasn't calculated. Intensities are areas, averaged over directions and for a mole of the formula as it's written. A relative one has the largest as 100, and is null where symmetry forbids the line. Brackets give the direction of the field that is absorbed. Only the main shares of the kinetic energy are given.", "The values leave out spin–orbit coupling.", "The remaining notes are on the crystal's structure and ground state.", "In our tests on oxides, the gap in r²SCAN with a U missed measured ones by 0.5 eV on average, and was about as often too wide as too narrow.", "r²SCAN+U can choose the wrong magnetic order, or give one to a crystal that really has none.", "With a U, an order of the d orbitals can distort a crystal far more than it really does."], "caution": "Some of these results are doubtful; see the notes after them.", "structure": {"cell": {"a": 8.542, "c": 5.962}, "sites": [["Co", "4i", 0, 0.5, 0.246], ["Sb", "4j", 0.165, 0.1722, 0], ["Sb", "4j", 0.3348, 0.6784, 0], ["O", "4j", 0.1384, 0.3985, 0], ["O", "4j", 0.3616, 0.904, 0], ["O", "8k", 0.1771, 0.6799, 0.2483]], "relaxed_in": "r²SCAN+U (U = 2.3 eV on Co)", "starting_structure": "a calculated one from the Materials Project"}, "values": {"infrared_active_lines": 19, "strongest_line_cm-1": 569, "its_intensity_km_per_mol": 1409, "total_intensity_km_per_mol": 4852, "highest_polar_longitudinal_frequency_cm-1": 709, "lines": [{"frequency_cm-1": 52, "symmetry": "Eg", "relative_intensity": null, "raman_active": true, "kinetic_energy": "Sb 87%"}, {"frequency_cm-1": 58, "symmetry": "Bu", "relative_intensity": null, "raman_active": false, "kinetic_energy": "Sb 73%, O 20%"}, {"frequency_cm-1": 59, "symmetry": "Bg", "relative_intensity": null, "raman_active": true, "kinetic_energy": "Sb 79%, O 20%"}, {"frequency_cm-1": 81, "symmetry": "Ag", "relative_intensity": null, "raman_active": true, "kinetic_energy": "Sb 83%"}, {"frequency_cm-1": 86, "symmetry": "Eu (⊥ c)", "relative_intensity": 3, "raman_active": false, "kinetic_energy": "Sb 79%"}, {"frequency_cm-1": 95, "symmetry": "Eu (⊥ c)", "relative_intensity": 0, "raman_active": false, "kinetic_energy": "Sb 69%, Co 17%"}, {"frequency_cm-1": 97, "symmetry": "Ag", "relative_intensity": null, "raman_active": true, "kinetic_energy": "Sb 82%, O 18%"}, {"frequency_cm-1": 98, "symmetry": "Au (∥ c)", "relative_intensity": 4, "raman_active": false, "kinetic_energy": "O 47%, Co 29%, Sb 23%"}, {"frequency_cm-1": 111, "symmetry": "Ag", "relative_intensity": null, "raman_active": true, "kinetic_energy": "Sb 88%"}, {"frequency_cm-1": 114, "symmetry": "Bu", "relative_intensity": null, "raman_active": false, "kinetic_energy": "O 47%, Co 33%, Sb 20%"}, {"frequency_cm-1": 117, "symmetry": "Eg", "relative_intensity": null, "raman_active": true, "kinetic_energy": "O 77%"}, {"frequency_cm-1": 124, "symmetry": "Bg", "relative_intensity": null, "raman_active": true, "kinetic_energy": "Sb 92%"}, {"frequency_cm-1": 126, "symmetry": "Bg", "relative_intensity": null, "raman_active": true, "kinetic_energy": "Sb 87%"}, {"frequency_cm-1": 140, "symmetry": "Eg", "relative_intensity": null, "raman_active": true, "kinetic_energy": "Co 46%, Sb 33%, O 22%"}, {"frequency_cm-1": 142, "symmetry": "Eu (⊥ c)", "relative_intensity": 0, "raman_active": false, "kinetic_energy": "Sb 67%, O 28%"}, {"frequency_cm-1": 148, "symmetry": "Bu", "relative_intensity": null, "raman_active": false, "kinetic_energy": "O 64%, Co 36%"}, {"frequency_cm-1": 163, "symmetry": "Ag", "relative_intensity": null, "raman_active": true, "kinetic_energy": "Sb 69%, O 31%"}, {"frequency_cm-1": 163, "symmetry": "Eu (⊥ c)", "relative_intensity": 0, "raman_active": false, "kinetic_energy": "Co 40%, O 39%, Sb 21%"}, {"frequency_cm-1": 177, "symmetry": "Bg", "relative_intensity": null, "raman_active": true, "kinetic_energy": "Sb 84%, O 16%"}, {"frequency_cm-1": 178, "symmetry": "Au (∥ c)", "relative_intensity": 0, "raman_active": false, "kinetic_energy": "O 66%, Co 29%"}, {"frequency_cm-1": 182, "symmetry": "Au (∥ c)", "relative_intensity": 0, "raman_active": false, "kinetic_energy": "Sb 82%, O 17%"}, {"frequency_cm-1": 189, "symmetry": "Eg", "relative_intensity": null, "raman_active": true, "kinetic_energy": "Co 84%"}, {"frequency_cm-1": 194, "symmetry": "Ag", "relative_intensity": null, "raman_active": true, "kinetic_energy": "O 71%, Co 22%"}, {"frequency_cm-1": 197, "symmetry": "Bu", "relative_intensity": null, "raman_active": false, "kinetic_energy": "Sb 93%"}, {"frequency_cm-1": 227, "symmetry": "Eg", "relative_intensity": null, "raman_active": true, "kinetic_energy": "Co 50%, Sb 45%"}, {"frequency_cm-1": 227, "symmetry": "Bg", "relative_intensity": null, "raman_active": true, "kinetic_energy": "Co 54%, O 45%"}, {"frequency_cm-1": 228, "symmetry": "Eu (⊥ c)", "relative_intensity": 0, "raman_active": false, "kinetic_energy": "Co 56%, Sb 36%"}, {"frequency_cm-1": 250, "symmetry": "Bg", "relative_intensity": null, "raman_active": true, "kinetic_energy": "O 82%"}, {"frequency_cm-1": 256, "symmetry": "Eu (⊥ c)", "relative_intensity": 0, "raman_active": false, "kinetic_energy": "O 74%, Co 22%"}, {"frequency_cm-1": 292, "symmetry": "Ag", "relative_intensity": null, "raman_active": true, "kinetic_energy": "Co 58%, O 32%"}, {"frequency_cm-1": 297, "symmetry": "Eg", "relative_intensity": null, "raman_active": true, "kinetic_energy": "O 97%", "motion": "stretches Co–O"}, {"frequency_cm-1": 301, "symmetry": "Ag", "relative_intensity": null, "raman_active": true, "kinetic_energy": "O 73%, Sb 24%"}, {"frequency_cm-1": 330, "symmetry": "Eu (⊥ c)", "relative_intensity": 50, "raman_active": false, "kinetic_energy": "O 84%"}, {"frequency_cm-1": 342, "symmetry": "Eu (⊥ c)", "relative_intensity": 3, "raman_active": false, "kinetic_energy": "O 53%, Co 27%, Sb 20%", "motion": "stretches Co–O"}, {"frequency_cm-1": 344, "symmetry": "Bg", "relative_intensity": null, "raman_active": true, "kinetic_energy": "O 58%, Co 33%", "motion": "stretches Co–O"}, {"frequency_cm-1": 350, "symmetry": "Au (∥ c)", "relative_intensity": 9, "raman_active": false, "kinetic_energy": "O 83%", "motion": "stretches Co–O"}, {"frequency_cm-1": 362, "symmetry": "Bg", "relative_intensity": null, "raman_active": true, "kinetic_energy": "O 84%, Sb 15%"}, {"frequency_cm-1": 364, "symmetry": "Bu", "relative_intensity": null, "raman_active": false, "kinetic_energy": "O 76%, Co 24%", "motion": "stretches Co–O"}, {"frequency_cm-1": 367, "symmetry": "Au (∥ c)", "relative_intensity": 24, "raman_active": false, "kinetic_energy": "O 78%, Co 19%", "motion": "stretches Co–O"}, {"frequency_cm-1": 388, "symmetry": "Ag", "relative_intensity": null, "raman_active": true, "kinetic_energy": "O 81%"}, {"frequency_cm-1": 403, "symmetry": "Eg", "relative_intensity": null, "raman_active": true, "kinetic_energy": "O 88%", "motion": "stretches Co–O"}, {"frequency_cm-1": 423, "symmetry": "Bu", "relative_intensity": null, "raman_active": false, "kinetic_energy": "O 100%", "motion": "stretches Co–O"}, {"frequency_cm-1": 457, "symmetry": "Ag", "relative_intensity": null, "raman_active": true, "kinetic_energy": "O 89%", "motion": "stretches Co–O and Sb–O"}, {"frequency_cm-1": 474, "symmetry": "Eg", "relative_intensity": null, "raman_active": true, "kinetic_energy": "O 96%", "motion": "stretches Co–O"}, {"frequency_cm-1": 479, "symmetry": "Bu", "relative_intensity": null, "raman_active": false, "kinetic_energy": "O 93%", "motion": "stretches Co–O"}, {"frequency_cm-1": 480, "symmetry": "Eu (⊥ c)", "relative_intensity": 63, "raman_active": false, "kinetic_energy": "O 89%", "motion": "stretches Co–O and Sb–O"}, {"frequency_cm-1": 514, "symmetry": "Au (∥ c)", "relative_intensity": 0, "raman_active": false, "kinetic_energy": "O 98%", "motion": "stretches Co–O"}, {"frequency_cm-1": 521, "symmetry": "Bg", "relative_intensity": null, "raman_active": true, "kinetic_energy": "O 92%", "motion": "stretches Co–O and Sb–O"}, {"frequency_cm-1": 565, "symmetry": "Eg", "relative_intensity": null, "raman_active": true, "kinetic_energy": "O 93%", "motion": "stretches Sb–O"}, {"frequency_cm-1": 568, "symmetry": "Bu", "relative_intensity": null, "raman_active": false, "kinetic_energy": "O 93%", "motion": "stretches Sb–O"}, {"frequency_cm-1": 569, "symmetry": "Au (∥ c)", "relative_intensity": 100, "raman_active": false, "kinetic_energy": "O 93%", "motion": "stretches Sb–O"}, {"frequency_cm-1": 589, "symmetry": "Eu (⊥ c)", "relative_intensity": 1, "raman_active": false, "kinetic_energy": "O 93%", "motion": "stretches Sb–O"}, {"frequency_cm-1": 593, "symmetry": "Ag", "relative_intensity": null, "raman_active": true, "kinetic_energy": "O 92%", "motion": "stretches Sb–O"}, {"frequency_cm-1": 620, "symmetry": "Bg", "relative_intensity": null, "raman_active": true, "kinetic_energy": "O 95%", "motion": "stretches Sb–O"}, {"frequency_cm-1": 624, "symmetry": "Eu (⊥ c)", "relative_intensity": 76, "raman_active": false, "kinetic_energy": "O 92%", "motion": "stretches Sb–O"}, {"frequency_cm-1": 668, "symmetry": "Ag", "relative_intensity": null, "raman_active": true, "kinetic_energy": "O 95%", "motion": "stretches Sb–O and Co–O"}, {"frequency_cm-1": 688, "symmetry": "Bg", "relative_intensity": null, "raman_active": true, "kinetic_energy": "O 94%", "motion": "stretches Sb–O"}, {"frequency_cm-1": 698, "symmetry": "Eu (⊥ c)", "relative_intensity": 8, "raman_active": false, "kinetic_energy": "O 94%", "motion": "stretches Sb–O"}, {"frequency_cm-1": 711, "symmetry": "Bg", "relative_intensity": null, "raman_active": true, "kinetic_energy": "O 92%", "motion": "stretches Sb–O"}, {"frequency_cm-1": 734, "symmetry": "Ag", "relative_intensity": null, "raman_active": true, "kinetic_energy": "O 93%", "motion": "stretches Sb–O"}]}, "ground_state": {"method": "r²SCAN+U", "program": "dft", "energy_above_hull_meV_per_atom": 0, "magnetic_order": "antiferromagnetic"}, "notes_on_the_results": {"notes": ["HSE06 gave no electronic permittivity. The response to a field didn't converge with the k-points of our usual mesh, and no finer one was run. So PBEsol stood in for HSE06, with a U of 3.32 eV on Co. In our tests PBEsol+U's value was 8 to 34% above HSE06's in seven magnets, and 81% in one with a narrow gap, so it doesn't compare well with another crystal's in HSE06.", "The Born charges, as means over directions and each element's atoms, are 2.29 for Co, 3.15 for Sb and −2.15 for O. A line's dipole needn't follow from the mean Born charges, since their principal values run from 2.24 to 3.71 for Sb and from −3.57 to −0.99 for O.", "The remaining notes are on the crystal's structure and ground state.", "The crystal's structure is within 0.1 Å of space group P4_2/mbc.", "The crystal's relaxation began in space group P4_2/mbc with 28 atoms in the primitive cell, and didn't keep that symmetry."]}, "run_times": {"this_property": ["r²SCAN+U finite-difference Γ-point phonons with their ground state (28 atoms, 54 k-points, spin-polarised): 93 min on 16 vCPUs (AMD EPYC).", "r²SCAN+U single point with Berry-phase polarisation, 26 runs (28 atoms, 80 k-points, spin-polarised): 2.8 to 9.1 min each on 16 vCPUs (AMD EPYC), summing to 2.4 h.", "HSE06 single point (28 atoms, 12 k-points, spin-polarised): 8.3 min on 16 vCPUs (AMD EPYC).", "HSE06 DFPT permittivity and Born charges with their ground state (28 atoms, 12 k-points, spin-polarised): 65 min on 32 vCPUs (AMD EPYC).", "PBEsol+U single point, 2 runs (28 atoms, 24 k-points, spin-polarised): 29 to 38 s each on 4 vCPUs (AMD EPYC).", "PBEsol+U single point (28 atoms, 90 k-points, spin-polarised): 20 s on 16 vCPUs (AMD EPYC).", "PBEsol+U search for the lowest filling of the orbitals (28 atoms, 8 k-points, spin-polarised, light settings): 82 s on 4 vCPUs (AMD EPYC).", "PBEsol+U single point with band energies, 2 runs (28 atoms, 90 k-points, spin-polarised): 25 s (bands at 6 k-points) and 49 s (bands at 46 k-points) on 16 vCPUs (AMD EPYC).", "PBEsol+U DFPT permittivity and Born charges with their ground state (28 atoms, 12 k-points, spin-polarised): 5.4 min on 16 vCPUs (AMD EPYC).", "PBEsol+U DFPT permittivity and Born charges with their ground state (28 atoms, 54 k-points, 96-point k-mesh for the field's response in a reduced basis, spin-polarised): 7.6 min on 32 vCPUs (AMD EPYC).", "Together these used 107 vCPU-hours."]}}